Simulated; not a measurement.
{"formula": "YMn2BC", "space_group": "Cm", "property": "relaxed structure and formation energy", "method": {"name": "r²SCAN", "program": "dft", "known_error": "On magnetic metals in our tests, it missed measured formation enthalpies by 0.08 eV per atom and volumes by 2% on average. Its competing phases and elements may have used any of our builds. Put on one zero, their energies agreed within 0.13 meV per atom in nine of ten, but about one magnetic run in fifty ended in another state."}, "notes": ["A learned potential took the relaxation's first steps, and DFT finished it. No distortion of lower symmetry was looked for, except any that an order of spins or orbitals brings, so the crystal may be unstable against one.", "The hull is built from a list of measured and predicted phases of these elements, in the same method. Most of those were relaxed by a learned potential and then loosely by DFT, which in a few left the potential's cell as it was.", "In our tests the cohesive energies of 22 transition metals missed by 0.4 eV per atom on average, and a compound carries its elements' errors in proportion.", "The states at the Fermi level are averaged over about 0.1 eV.", "A label such as Y1 counts that element's sites, in the structure's order.", "The crystal's structure is within 0.1 Å of space group C2/m.", "Our list of phases has no other structure of this formula, so none was compared.", "r²SCAN can give a metal moments that are too large, or that the real one lacks, and can choose the wrong order."], "caution": "Some of these results are doubtful; see the notes after them.", "values": {"formation_energy_eV_per_atom": -0.343, "energy_above_hull_meV_per_atom": 54, "cohesive_energy_eV_per_atom": 5.22, "band_gap_eV": 0.0, "states_at_fermi_level_per_eV_per_atom": 0.28, "unenhanced_sommerfeld_coefficient_mJ_per_K2_per_mol_of_atoms": 0.66, "density_g_per_cm3": 5.99, "volume_Å3_per_atom": 12.28, "magnetic_order": "ferrimagnetic", "kind_of_order_is_decided_in_this_method": true, "net_moment_μB_per_formula_unit": 1.06, "dimensions_of_bonding": 3, "is_polar": false, "nearest_neighbours_Å": {"Mn–C": 1.83, "Mn–B": 2.11, "Y–C": 2.46}, "neighbours": {"Y1 and Y2": "4 C at 2.46 to 2.51 Å, 3 B at 2.80 to 2.93 Å, 10 Mn at 3.06 to 3.16 Å and 4 Y at 3.47 to 3.57 Å", "Mn1 and Mn4": "1 C at 1.88 to 1.92 Å, 3 B at 2.34 to 2.50 Å, 3 Mn at 2.43 to 2.52 Å and 5 Y at 3.10 to 3.16 Å", "Mn2 and Mn3": "1 C at 1.83 to 1.84 Å, 3 B at 2.11 to 2.22 Å, 3 Mn at 2.52 to 2.53 Å and 5 Y at 3.06 to 3.16 Å [MnCB₃ tetrahedron, angles 103 to 113°]", "B1 and B2": "6 Mn at 2.11 to 2.50 Å and 3 Y at 2.80 to 2.93 Å", "C1 and C2": "2 Mn at 1.83 to 1.92 Å (180° apart) and 4 Y at 2.46 to 2.51 Å"}, "lowest_mixture_of_other_formulas": [{"formula": "Y3BC3", "space_group": "Cmcm", "share_of_atoms": 0.467, "formation_energy_eV_per_atom": -0.583, "structure_is_by_analogy": true}, {"formula": "MnB", "space_group": "Pnma", "share_of_atoms": 0.267, "formation_energy_eV_per_atom": -0.468, "structure_is_from": "the Materials Project"}, {"formula": "Mn", "share_of_atoms": 0.267}], "energy_above_that_mixture_meV_per_atom": 54}, "structure": {"cell": {"a": 10.265, "b": 3.516, "c": 6.809, "beta": 91.47}, "sites": [["Y", "2a", 0, 0, 0], ["Y", "2a", 0.0871, 0, 0.4952], ["Mn", "2a", 0.3626, 0, 0.3123], ["Mn", "2a", 0.3716, 0, 0.6831], ["Mn", "2a", 0.7202, 0, 0.8147], ["Mn", "2a", 0.7208, 0, 0.1841], ["B", "2a", 0.2783, 0, 0.9645], ["B", "2a", 0.8153, 0, 0.5257], ["C", "2a", 0.5398, 0, 0.2498], ["C", "2a", 0.5452, 0, 0.7484]], "relaxed_in": "r²SCAN", "before_relaxation": {"source": "a calculated one from the Alexandria database", "space_group": "Cmcm", "cell": {"a": 3.538, "b": 9.879, "c": 6.707}, "sites": [["Y", "4c", 0, 0.46, 0.25], ["Mn", "8f", 0, 0.1829, 0.0606], ["B", "4c", 0, 0.735, 0.25], ["C", "4a", 0, 0, 0]]}}, "notes_on_the_results": {"notes": ["The crystal's relaxation began in space group Cmcm with 10 atoms in the primitive cell, and didn't keep that symmetry.", "Through its 4 C, each Y shares edges with 4 Y, and corners with 4 Y (Y–C–Y 178 to 179°). That count leaves out Mn and B.", "The formation energy is relative to hcp Y (ferromagnetic in r²SCAN, unlike the real metal; the moments lower that metal by about 40 meV per Y atom), antiferromagnetic δ-Mn (lower in r²SCAN than its usual form), α-rhombohedral B and graphite.", "Against the structure on which the magnetic orders were first compared, the lowest one's relaxation strains the crystal by up to 1.6% and shifts atoms by up to 0.23 Å.", "Its electrons could fill whole bands, but these overlap the next by at least 0.93 eV."]}, "run_times": {"relaxation_and_ground_state": ["The learned potential PET-OMat, first guess at the structure, which DFT may not use (10 atoms): 10 s on 4 vCPUs (AMD EPYC).", "r²SCAN single point, 9 runs (10 atoms): from 10 s (80 k-points, spin-polarised) to 27 s (400 k-points, spin-polarised, light settings) on 4 vCPUs (AMD EPYC), summing to 3.0 min.", "r²SCAN single point, 18 runs (spin-polarised): from 9 s (10 atoms, 400 k-points, light settings) to 36 s (20 atoms, 200 k-points, light settings) on 16 vCPUs, summing to 5.1 min.", "r²SCAN relaxation, 7 runs (spin-polarised): from 16 s (10 atoms, 324 k-points, 6 steps) to 48 s (20 atoms, 160 k-points, 9 steps) on 16 vCPUs (AMD EPYC), summing to 3.5 min.", "r²SCAN single point with band energies (10 atoms, 800 k-points, bands at 501 k-points, spin-polarised): 48 s on 16 vCPUs (AMD EPYC).", "Together these used 2.7 vCPU-hours."]}}